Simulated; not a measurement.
{"formula": "Ba3Tb2P4S16", "space_group": "Pbcn", "property": "relaxed structure and ground state", "method": {"name": "AM05", "program": "VASP 6.6.1", "in_general": "The crystal is relaxed with density functional theory in VASP, a plane-wave PAW code, using AM05, a GGA functional, with spin. DFT starts from a learned potential's guess (PET-MAD or PET-OMat) where that lies near the starting structure, and from the starting structure too where the guess goes far. A few collinear magnetic orders are tried wherever a moment survives, and the relaxation keeps the starting symmetry unless such an order lowers it. All this is at 0 K, for perfectly ordered crystals, without zero-point energy, spin–orbit coupling, a Hubbard U or long-range dispersion forces. VASP gives the energies, forces and stresses, and our own optimiser moves the atoms and the cell, with the stress corrected for the finite cutoff.", "caveats": ["Holding 4f in the core can leave false steps in formation energy against La and Lu, which keep it in the valence. We haven't measured them in AM05. A frozen 4f shell overstates the lanthanides' contraction. In our r²SCAN tests against measured cells, insulators' volumes were typically 2% too large with Pr or Nd and 1 to 2% too small with Dy to Tm, against 0.5% too large with Y, La or Lu.", "Our PAW files hold the 4f electrons of Tb in the core, as those of a trivalent ion, so its 4f moments and levels are left out unless a method treats that shell by name."]}, "notes": ["Tb is calculated as trivalent, with its 4f electrons held in the core, so their moment and levels are left out.", "Holding 4f in the core can leave false steps in formation energy against La and Lu, which keep it in the valence. We haven't measured them in AM05. A frozen 4f shell overstates the lanthanides' contraction. In our r²SCAN tests against measured cells, insulators' volumes were typically 2% too large with Pr or Nd and 1 to 2% too small with Dy to Tm, against 0.5% too large with Y, La or Lu."], "values": {"volume_Å3_per_atom": 24.95, "density_g_per_cm3": 3.64, "band_gap_eV": 2.36, "least_direct_gap_eV": 2.36, "magnetic_order_without_4f_moments": "none"}, "structure": {"cell": {"a": 19.146, "b": 10.314, "c": 12.634}, "sites": [["Ba", "4c", 0, 0.1145, 0.25], ["Ba", "8d", 0.2269, 0.2091, 0.6045], ["Tb", "8d", 0.0731, 0.3738, 0.8871], ["P", "8d", 0.1027, 0.496, 0.1397], ["P", "8d", 0.1312, 0.0647, 0.9506], ["S", "8d", 0.0163, 0.3876, 0.0989], ["S", "8d", 0.0315, 0.1214, 0.9139], ["S", "8d", 0.0682, 0.3192, 0.6692], ["S", "8d", 0.1476, 0.0706, 0.112], ["S", "8d", 0.15, 0.1136, 0.392], ["S", "8d", 0.1522, 0.4345, 0.2702], ["S", "8d", 0.1681, 0.4935, 0.5133], ["S", "8d", 0.1919, 0.2112, 0.8857]], "relaxed_in": "AM05", "starting_structure": "a measured one from the Crystallography Open Database", "before_relaxation": {"space_group": "Pbcn", "cell": {"a": 19.113, "b": 10.261, "c": 12.616}, "sites": [["Ba", "4c", 0, 0.1196, 0.25], ["Ba", "8d", 0.2278, 0.2111, 0.6112], ["Tb", "8d", 0.0736, 0.3715, 0.887], ["P", "8d", 0.1027, 0.4954, 0.1397], ["P", "8d", 0.1312, 0.0609, 0.9514], ["S", "8d", 0.0163, 0.3868, 0.1001], ["S", "8d", 0.0316, 0.1175, 0.9142], ["S", "8d", 0.0695, 0.3189, 0.6675], ["S", "8d", 0.1469, 0.0689, 0.1127], ["S", "8d", 0.1503, 0.1181, 0.3945], ["S", "8d", 0.1528, 0.4327, 0.2698], ["S", "8d", 0.1684, 0.4938, 0.5139], ["S", "8d", 0.1929, 0.2058, 0.8854]]}}, "measured": ["The calculation began from the structure of COD 4000674 (Klawitter et al., Chemistry of Materials, 2005, doi:10.1021/cm051860n)."], "notes_on_the_results": {"notes": ["Relaxed Ba₃Tb₂P₄S₁₆: space group Pbcn, 100 atoms in the primitive cell, 24.95 Å³ per atom, 3.64 g/cm³", "Neighbours: Ba1 has 8 S at 3.25 to 3.42 Å [distorted BaS₈ cube]. Ba2 has 9 S at 3.21 to 3.61 Å. Tb has 8 S at 2.74 to 3.00 Å. P1 and P2 have 4 S at 2.00 to 2.08 Å. S1 and S3 have 1 P at 2.05 to 2.06 Å, 2 Tb at 2.81 to 3.00 Å and 1 Ba at 3.34 to 3.42 Å. S2 and S6 have 1 P at 2.00 to 2.05 Å, 1 Tb at 2.74 to 2.90 Å and 1 Ba at 3.25 to 3.45 Å. S4 has 1 P at 2.06 Å and 3 Ba (1 at 3.26, 1 at 3.31 and 1 at 3.35 Å). S5 has 1 P at 2.02 Å and 2 Ba at 3.22 and 3.39 Å. S7 and S8 have 1 P at 2.03 to 2.08 Å, 1 Tb at 2.78 to 2.83 Å and 2 Ba at 3.21 to 3.61 Å. The shortest Ba–P distance is 3.89 Å.", "Elemental S couldn't be calculated in AM05, so there is no formation energy.", "Magnetism: no moments survive from a start with parallel spins. Tb's 4f moment is left out, since its 4f electrons are held in the core.", "Band gap (AM05): 2.36 eV, direct, at a point near k = (0, 0, 0.17). The conduction bands are as low at a point near k = (0.05, 0.19, 0.2), to within 0.01 eV. Here k is in the reciprocal axes of the conventional cell."]}, "run_times": {"this_calculation": ["The learned potential PET-OMat, first guess at the structure, which DFT may not use (100 atoms): 12 s on 4 vCPUs (Intel Xeon).", "VASP, AM05 single point, 2 runs (100 atoms): 33 min (12 k-points) and 41 min (4 k-points, spin-polarised, light settings) on 32 vCPUs (AMD EPYC).", "The learned potential PET-OMat, finite-difference Hessian to precondition DFT's relaxation (100 atoms): 31 s on 4 vCPUs (AMD EPYC).", "VASP, AM05 relaxation (100 atoms, 4 k-points, 3 steps): 45 min on 32 vCPUs (AMD EPYC).", "VASP, AM05 single point with band energies (100 atoms, 4 k-points, bands at 73 k-points): 2.1 h on 32 vCPUs (AMD EPYC).", "Together these used 132 vCPU-hours."]}}